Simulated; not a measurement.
{"formula": "HfTiSnC", "space_group": "P-6m2", "property": "optical response and colour of a metal", "method": {"name": "r²SCAN", "program": "dft", "known_error": "In our tests on 21 metals, its reflectance near 633 nm missed the measured one by 4 percentage points in the median, but by 19 to 28 in copper, TiN and AuAl₂, and in an earlier test by 38 in VN."}, "notes": ["The spectrum is that of independent particles, without local fields or spin–orbit coupling. The free electrons' damping isn't calculated, but taken as 0.1 eV. The transitions between bands are smeared by 0.1 eV, and their lifetimes, which would smooth peaks and dips, are left out.", "A reflectance is a flat surface's at normal incidence, and the colour is that of its mirror reflection in daylight. They and ε are means over polarisations. The film is free-standing and has that mean ε, and the sunlight is AM1.5G. The sphere is far smaller than the wavelength, and a value for a range is a mean over photon energy. The dip is the lowest clear local minimum from 390 to 750 nm, and its place is only rough.", "The lowest plasmon is taken as the first energy at which ε₁ rises through zero with an ε₂ under 2, or under 5 if that zero is sharp. The strongest peak of energy loss can lie far higher. Over 8 eV ε₁ often grazes zero, so the plasmon can be many eV wide, and another zero could have counted. Its energy hasn't been tested against measurement."], "structure": {"cell": {"a": 3.252, "c": 14.095}, "sites": [["Hf", "2g", 0, 0, 0.3284], ["Ti", "2h", "1/3", "2/3", 0.1627], ["Sn", "1a", 0, 0, 0], ["Sn", "1d", "1/3", "2/3", 0.5], ["C", "2i", "2/3", "1/3", 0.2397]], "relaxed_in": "r²SCAN", "starting_structure": "a calculated one from the Open Quantum Materials Database"}, "values": {"unscreened_plasma_energy_of_free_electrons_eV": 4.82, "least_unscreened_plasma_energy_over_polarisations_eV": 3.31, "polarisation_of_plasmon_and_onset": "across c", "lowest_plasmon_eV": 16.77, "interband_onset_eV": null, "reflectance_percent": {"450 nm": 50, "550 nm": 47, "633 nm": 47, "650 nm": 47}, "permittivity_at_633_nm": {"ε1": 4.9, "ε2": 17}, "dip_in_reflectance": {"wavelength_nm": 580, "reflectance_percent": 46}, "interband_ε2": {"0.5 eV": 25, "0.75 eV": 38, "1 eV": 24, "1.25 eV": 15, "1.5 eV": 16, "2 eV": 17, "3 eV": 14, "5 eV": 12}, "colour_CIELAB": {"L*": 74, "a*": 0, "b*": -2, "C*": 2}, "sunlight_absorbed_by_an_opaque_piece_percent": 47, "daylight_through_a_10_nm_film_percent": 26, "width_of_hyperbolic_range_eV": 0.0, "absorption_of_a_small_sphere_in_water_um2_per_um3": {"400 to 700 nm": 13, "700 to 1350 nm": 6.9}, "mean_interband_ε2_from_800_to_2500_nm": 24}, "ground_state": {"method": "r²SCAN", "program": "dft", "energy_above_hull_meV_per_atom": 21, "magnetic_order": "none"}, "notes_on_the_results": {"notes": ["The free electrons' plasma energy is 4.82 eV (5.4 across c and 3.3 along c). The plasmon is given for light polarised across c, where the crystal conducts best. That polarisation's ε₁ first rises through zero at 1.40 eV, but with an ε₂ of 16 that is too damped to count as a plasmon. The lowest zero that is sharp, or has little loss, is the plasmon at 16.77 eV.", "Up to 8 eV, the mean ε₂ of the transitions between bands has a local peak of 38 at 0.8 eV. For light polarised across c, the ε₂ of the transitions between bands is already over 1 at 0.3 eV, the lowest energy that is looked at, so no onset is given. A clear window, in which it stays under 1 just above the plasmon, is looked for only where the plasmon lies under 5 eV.", "At 633 nm, depending on the polarisation, it reflects 50% across c and 41% along c, a contrast of 9 points.", "The absorption of a small sphere of it in water has no strong, clear peak between 0.5 and 5 eV, but rises to 48 μm² per μm³ by 5 eV. The sphere's plasmon needs ε₁ near −3.5 and a small ε₂.", "From 3.79 eV to 5.27 eV, ε₁ is negative for one polarisation and positive for another, and that is the widest of several such stretches. But to count as hyperbolic it has to be larger in size than ε₂ in both, and no such range is 0.05 eV wide. Within that stretch it comes nearest at 4.68 eV, where ε is −3.6 + 13i across c and 3.8 + 15i along c."]}, "run_times": {"this_property": ["r²SCAN single point with independent-particle optics (8 atoms, 507 k-points, 118 bands, k·p interpolation between the k-points): 1.9 min on 4 vCPUs (Intel Xeon)."]}}